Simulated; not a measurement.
{"formula": "HfZr2Pt4Sb4", "space_group": "I-42m", "property": "band gap", "method": {"name": "HSE06, without phonons or spin–orbit coupling, but for the values that name the coupling", "program": "dft", "known_error": "In our tests on nine compounds of Pd, Pt or Ir without moments, none an oxide, fluoride or chloride, HSE06 missed the measured gap by 0.3 eV on average, either way."}, "notes": ["HSE06's band edges were sought on its k-mesh, at points where the ground state's bands lie at or near their edges, and where its own levels pointed to a narrower gap. So a place that symmetry doesn't fix is usually taken from those bands, and is only rough.", "The change that spin–orbit coupling makes to the gap is from HSE06 made self-consistent with it.", "Coordinates of k are in the reciprocal axes of the conventional cell."], "values": {"band_gap_eV": 1.26, "gap_type": "indirect", "valence_top_at": "zone-boundary point k = (0.5, 0.5, 0.5)", "conduction_bottom_at": "zone-boundary point k = (0, 0, 1)", "least_direct_gap_eV": 1.92, "least_direct_gap_at": "near k = (0.07, 0, 0.5)", "band_gap_with_spin_orbit_eV": 1.13, "least_direct_gap_with_spin_orbit_eV": 1.77}, "structure": {"cell": {"a": 6.37, "c": 12.532}, "sites": [["Hf", "2a", 0, 0, 0], ["Zr", "4d", 0, 0.5, 0.25], ["Pt", "8i", 0.2342, 0.2342, 0.1298], ["Sb", "4c", 0, 0.5, 0], ["Sb", "4e", 0, 0, 0.2661]], "relaxed_in": "r²SCAN", "starting_structure": "a calculated one from the Open Quantum Materials Database"}, "ground_state": {"method": "r²SCAN", "program": "dft", "energy_above_hull_meV_per_atom": 0, "band_gap_eV": 1.06, "band_gap_with_spin_orbit_eV": 0.93, "magnetic_order": "none"}, "run_times": {"this_property": ["HSE06 single point with band energies, 2 runs (11 atoms): 20 s (16 k-points, bands at 2 k-points) and 96 s (75 k-points, bands at 9 k-points) on 16 vCPUs (AMD EPYC).", "HSE06+SOC single point with band energies (11 atoms, 16 k-points, bands at 2 k-points): 3.0 min on 32 vCPUs (AMD EPYC).", "Together these used 2.1 vCPU-hours."]}}